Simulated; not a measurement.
{"formula": "Cs2GeBr2Cl4", "space_group": "I4/mmm", "property": "orbital make-up of the electronic states", "method": {"name": "r²SCAN+rVV10, with Löwdin's projections of the states", "program": "our DFT code", "known_error": "In our tests on 61 crystals, our DFT code and VASP agreed within 0.05 eV on a centre and 1 point on a share nine times in ten, but another choice of orbitals often changes a share by 10 to 60% of itself, and typically moves a centre by 0.1 eV, or by 0.3 for an early metal's d and 0.7 for a metal's p."}, "notes": ["Our DFT code projects the states on free atoms' orbitals, made orthogonal by Löwdin's method, and our own script averages over energy, so counts and shares are approximate.", "A shell's centre is the mean energy of the middle 80% of its filled states, over all its element's atoms, and its marks are the means around their 10% and 90% points. Its count includes its share of the bonds, so a formally empty shell has one too.", "Energies are from the valence-band top, and states are counted down to −17 eV. A shell may have gaps between its marks, so its centre is a mean and needn't be a level. Weight in a distant band can pull a mark far out, and the centre too.", "The shares of the highest filled and the lowest empty state are means over any states that are degenerate with them. Those within 0.3 eV can differ, since a flatter band nearby can outweigh that state.", "The rest of the states lies in shells that aren't named, such as most elements' outer s, or in no orbital, as between the atoms. Most metals' empty p shells aren't projected on, so their neighbours' counts and shares take in part of that weight.", "The empty d shell of Cs isn't projected on, so the other atoms' shares take in part of that weight.", "These states are calculated without spin–orbit coupling, which would split Br 4p and Cs 5p.", "The remaining notes are on the crystal's structure and ground state.", "The gap of a halide in r²SCAN+rVV10 is typically 25 to 35% too narrow, by our tests."], "values": {"filled_shells": {"Cs 5p": {"electrons_per_atom": 6.0, "centre_eV": -6.16, "lower_mark_eV": -6.3, "upper_mark_eV": -5.7}, "Ge 4s": {"electrons_per_atom": 1.2, "centre_eV": -9.05, "lower_mark_eV": -15.2, "upper_mark_eV": -7.4}, "Ge 4p": {"electrons_per_atom": 2.0, "centre_eV": null, "lower_mark_eV": null, "upper_mark_eV": -3.5}, "Br 4p": {"electrons_per_atom": 5.4, "centre_eV": -1.09, "lower_mark_eV": -3.5, "upper_mark_eV": -0.3}, "Cl 3p": {"electrons_per_atom": 5.5, "centre_eV": -1.77, "lower_mark_eV": -4.2, "upper_mark_eV": -0.6}}, "shares_within_0.3_eV_of_the_valence_band_top_percent": {"Br 4p": 64, "Cl 3p": 35, "the rest": 1}, "shares_within_0.3_eV_of_the_conduction_band_bottom_percent": {"Cl 3p": 36, "Ge 4s": 35, "Br 4p": 18, "the rest": 10}, "shares_of_the_highest_filled_state_percent": {"Br 4p": 65, "Cl 3p": 35}, "shares_of_the_lowest_empty_state_percent": {"Cl 3p": 35, "Ge 4s": 35, "Br 4p": 17, "the rest": 12}}, "structure": {"cell": {"a": 7.407, "c": 9.997}, "sites": [["Cs", "4d", 0, 0.5, 0.25], ["Ge", "2a", 0, 0, 0], ["Br", "4e", 0, 0, 0.2482], ["Cl", "8h", 0.2218, 0.2218, 0]], "relaxed_in": "r²SCAN+rVV10", "starting_structure": "a calculated one from the Alexandria database"}, "ground_state": {"method": "r²SCAN+rVV10", "program": "our DFT code", "energy_above_hull_meV_per_atom": 4, "magnetic_order": "none"}, "notes_on_the_results": {"notes": ["Part of Ge 4p lies far down, among the s bands, which pull its lower mark down to −14.3 eV, and can pull its centre too, which comes out at −6.86 eV, so neither is given as a value.", "The highest energy at which Cs 5p holds most of the states is −6.03 eV, and the next band begins 1.90 eV above that."]}, "run_times": {"this_property": ["Our DFT code, r²SCAN+rVV10 single point with density of states (9 atoms, 5×5×5 k-mesh, 11×11×11 k-mesh for the density of states): 18 s on 16 vCPUs (Intel Xeon)."]}}